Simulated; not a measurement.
{"formula": "AgCuGa2O4", "space_group": "P-6m2", "property": "vacancy", "of": {"defect": "Cu vacancy", "charge": 0}, "method": {"name": "r²SCAN supercell, relaxed in a fixed cell", "program": "dft", "known_error": "In 25 pure metals the vacancy's energy was 0.3 eV from the measured one on average and up to 1.1 eV off, and five vacancies other than O's in compounds with a gap were 0.2 to 1.1 eV too low; no alloy or metallic compound was checked, and of magnetic compounds only two oxides, whose O vacancies were 0.3 and 0.9 eV too high."}, "notes": ["It is in a supercell of 96 atoms that repeats every 10.3 Å.", "In the compound the chemical potential of Cu is at most its element's, and wherever it is lower, the vacancy costs less by as much.", "Only the neutral defect was calculated, though in a crystal with a gap a charged one may cost less.", "The remaining notes are on the crystal's structure and ground state.", "r²SCAN binds monovalent Cu in oxides too weakly against divalent Cu and the metal, by about 0.1 eV for each Cu atom in our test against measurement. So it makes Cu₂O unstable against CuO and Cu, though the real one is stable.", "r²SCAN puts Cu's and Ag's filled d levels too high, so such a compound's gap is typically 0.8 to 1.5 eV too narrow, and can close."], "caution": "Some of these results are doubtful; see the notes after them.", "structure": {"cell": {"a": 2.976, "c": 11.924}, "sites": [["Ag", "1a", 0, 0, 0], ["Cu", "1d", "1/3", "2/3", 0.5], ["Ga", "2i", "2/3", "1/3", 0.2605], ["O", "2g", 0, 0, 0.1763], ["O", "2h", "1/3", "2/3", 0.3449]], "relaxed_in": "r²SCAN", "starting_structure": "a calculated one from the Open Quantum Materials Database"}, "values": {"formation_energy_with_its_atom_put_in_its_element_eV": 0.82, "the_same_with_no_atom_moved_eV": 1.15, "element_as": "fcc Cu (space group Fm-3m)", "change_of_net_moment_muB": null}, "ground_state": {"method": "r²SCAN", "program": "dft", "energy_above_hull_meV_per_atom": 31, "magnetic_order": "none"}, "notes_on_the_results": {"notes": ["Relaxing moves the nearest atoms: 2 O by 0.03 Å outwards.", "It has no moment in this cell, where both spins share an odd number of electrons equally, though a lone vacancy would have at least one unpaired. A state with 1.0 μB lies 0.06 eV lower in this cell. It was set aside, since it lies higher once each has its estimated correction for band filling. That estimate is rough for such a vacancy, so its moment is unsure. The crystal's gap in r²SCAN is 0.60 eV, and the vacancy leaves 1.0 holes in the valence band or near it. Electrons or holes crowd the band of so small a cell, and an estimate of that, 0.34 eV, has been taken off the energy. Even so, the vacancy's energy can lie 0.5 eV from a lone one's.", "Many real oxides, nitrides and halides trap a hole on one or two anions beside a cation's vacancy, and a functional without exact exchange tends to spread it. So such a vacancy's empty levels may lie much deeper in the gap, and nothing here shows that it is a shallow acceptor.", "A learned potential (PET-OMat) gave DFT its first guess, and found no other low minimum by pushing the atoms around this vacancy."]}, "run_times": {"this_property": ["The learned potential PET-OMat, relaxations of a supercell with a vacancy (95 atoms, 1 defect position): 2.0 min on 16 vCPUs (AMD EPYC).", "r²SCAN relaxation in a fixed cell, 3 runs (18 k-points): from 52 s (95 atoms, spin-polarised, 2 steps) to 75 s (96 atoms, 5 steps) on 16 vCPUs (AMD EPYC), summing to 3.0 min.", "r²SCAN single point, 4 runs (95 atoms): from 32 s (18 k-points) to 68 s (4×4×4 k-mesh) on 16 vCPUs (AMD EPYC), summing to 3.8 min.", "r²SCAN single point, 2 runs (8 atoms): 10 s (216 k-points) and 15 s (768 k-points) on 4 vCPUs (AMD EPYC).", "Together these used 2.4 vCPU-hours.", "Its runs, timed or not, include those on the perfect crystal, but not any shared ones behind its element's energy."]}}